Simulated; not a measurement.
{"formula": "PbSe", "space_group": "Fm-3m", "property": "self-trapping of a carrier as a small polaron", "of": {"carrier": "hole"}, "method": {"name": "r²SCAN+rVV10 supercell at one k-point, searched from several distortions in PBEsol, with the carrier's self-interaction avoided by taking its energy from an orbital of the distorted, neutral cell and its forces from a run with a twentieth of it", "program": "VASP 6.6.1, with our DFT code for the permittivities", "known_error": "In 34 cases in oxides and halides, of which only three were free holes, it agreed with measurement on whether a carrier traps itself."}, "notes": ["A starting distortion around a single atom was calculated for Se and Pb.", "The values leave out spin–orbit coupling.", "The remaining notes are on the crystal's structure and ground state.", "Without spin–orbit coupling, the gap in r²SCAN+rVV10 of a compound of Pb, Bi or Po can be far wider than the real one, as it is in PbTe and Bi₂Te₃.", "With spin–orbit coupling a gap in r²SCAN+rVV10 is usually too narrow, so it needn't be nearer the real one than the gap without."], "values": {"trapping_energy_eV": 0.0}, "structure": {"cell": {"a": 6.14}, "sites": [["Pb", "4a", 0, 0, 0], ["Se", "4b", 0.5, 0.5, 0.5]], "relaxed_in": "r²SCAN+rVV10", "starting_structure": "a measured one from the Crystallography Open Database"}, "ground_state": {"method": "r²SCAN+rVV10", "program": "our DFT code", "energy_above_hull_meV_per_atom": 0, "magnetic_order": "none"}, "notes_on_the_results": {"notes": ["The supercell has 54 atoms, and its images lie 13.0 Å apart. In that cell, at one mean-value k-point, away from Γ, VASP relaxed two starting distortions with PBEsol, in which none bound the hole, and then the likeliest of them with r²SCAN+rVV10. In r²SCAN+rVV10, at that k-point, the undistorted cell's highest filled orbital is 62% on Se and 38% on Pb, counting only what lies within spheres about the atoms.", "No self-trapped hole was found. From the likeliest starting structure it spread too far to count as localised in both functionals, even when the forces that it exerts on the atoms were artificially increased. So the trapping energy is given as 0. A large polaron, wider than the cell, isn't ruled out.", "The remaining notes are on the crystal's structure and ground state.", "An estimate puts this formula's other structure higher. It rests on a stored DFT result in our DFT code's r²SCAN+rVV10."]}, "run_times": {"this_property": ["Our DFT code, r²SCAN single point, 2 runs (2 atoms): 3 s (6×6×6 k-mesh) and 5 s (9×9×9 k-mesh) on 4 vCPUs.", "Our DFT code, r²SCAN single point with band energies, 2 runs (2 atoms, 7×7×7 k-mesh): 3 s (bands at 3 k-points) and 5 s (bands at 73 k-points) on 4 vCPUs (AMD EPYC).", "Our DFT code, r²SCAN DFPT Γ-point phonons, permittivity and Born charges with their ground state (2 atoms, 9×9×9 k-mesh, 9×9×9 k-mesh for the density and further k-points of its own for the field's response): 30 s on 4 vCPUs (Intel Xeon).", "Our DFT code, r²SCAN DFPT Γ-point phonons with their ground state (2 atoms, 14×14×14 k-mesh): 6 s on 16 vCPUs (AMD EPYC)."]}}